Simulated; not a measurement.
{"subject": "Diffusion of one Mo adatom on Mo(110) with Si in a quarter of its top layer", "series": ["Adatoms on Mo(110) with Si in a quarter of its top layer, in which the adatom changes", "Mo adatoms on Mo(110), with a solute in a quarter of its top layer, in which the solute changes"], "substrate": "The cell has Mo₆₀Si₄ and one adatom, in 10.89 × 10.89 Å at 109°, and is 22.2 Å high. It was cut from the bcc crystal (a = 3.143 Å in r²SCAN+rVV10), with close-packed rows along x, and its lowest 32 atoms are held. The added element's arrangement is a chosen model, p(2×2), and wasn't compared with others, such as mixed, clustered or misfitted ones. The clean slab was relaxed in each semilocal method, also from one random shake, which found nothing lower by over 0.02 eV. No other reconstruction was tried, whatever the real face does.", "method": {"r²SCAN+rVV10": "Plane-wave PAW in the DFT code, with a cutoff of 450 eV (the middle of a smooth one), 3 × 3 k-points centred on Γ, Gaussian smearing of 0.15 eV extrapolated to zero, and a dipole correction. Sites and saddles were run without spin, unless a test of each found a lower magnetic state. Each site and saddle is converged to 0.03 eV/Å on DFT's own forces, and each saddle's DFT curvature along its path is negative or nearly zero, unless a doubt says otherwise. Forces had an SCF tolerance of 1e-6 eV an atom, which is looser than the default. Each energy had the default, and the program's search for lower electronic states.", "PBEsol": "Converged in the same way at its own lattice constant (-0.4%), with a cutoff of 420 eV. Its points began at r²SCAN+rVV10's, and it had no search of its own for other sites or paths.", "RPBE": "Converged in the same way at its own lattice constant (+1.0%), with a cutoff of 420 eV. Its points began at r²SCAN+rVV10's, and it had no search of its own for other sites or paths.", "search": "The learned potential PET-MAD-S v1.6.0 and then PET-OMAD-S v1.0.0, corrected to this case's 26 r²SCAN+rVV10 points, proposed the structures. From 14 unlike places it found 2 sites and traced 5 paths between sites, and 5 exchanges with one surface atom, of which DFT followed the lowest if it came within about 0.6 eV of the hops. Every energy here is DFT's, but which sites a saddle joins, and the stability of each point in other directions, rest on that corrected potential.", "left_out": "The energies have no zero-point or thermal part, and no spin–orbit coupling. The cell is neutral, and the surface has no defects but those named."}, "known_errors": ["No measurement on a strained, capped, alloyed or partly covered metal was compared. Against 87 measured barriers on flat faces, mostly of metals, r²SCAN+rVV10's median error is 26% (0.08 eV), more often too high than too low, which misses our mark of 20%. Between cases that share an adatom or a substrate and differ by over 0.1 eV, it has the right order in 169 of 186 pairs, with a mean error of 47% of the mean difference. The measurements have errors too, and those of different laboratories sometimes differ severalfold. On the 67 that all three have, the median errors are 25% in r²SCAN+rVV10, 26% in PBEsol and 19% in RPBE.", "Against 26 measured adsorption energies of metal atoms, nearly all on metals, r²SCAN+rVV10's median error is 26% (0.53 eV; always guessing the measured median gives 15%), and it binds too strongly in 21. That misses our mark of 10%.", "A harder search from other starts, begun on another potential, was made for 24 random cases of this sort. It changed none of 31 barriers by over 0.03 eV, and 2 more had a value in only one of the searches. Rearranged structures are only met by chance, and it met one over 0.1 eV below the usual search's lowest in 1 of those cases. In one its lowest site was 1.6 eV (20%) higher.", "In 15 random cases on flat metals, two more layers with a finer k-mesh and more vacuum changed barriers by a mean of 0.01 eV (2% of their mean size) and at most 0.03 eV, and adsorption energies by a mean of 0.04 eV (1% or less of their mean size) and at most 0.14 eV. In 1 case the larger cell gave no barrier. In one more the two cells' lowest sites were unlike structures, 2.8 eV apart.", "In 11 random cases on flat metals, a wider cell changed barriers by a mean of 0.01 eV (3% of their mean size) and at most 0.07 eV, and adsorption energies by a mean of 0.04 eV (1% of their mean size) and at most 0.11 eV. In one more the two cells' lowest sites were unlike structures, 1.1 eV apart."], "meanings": "An adsorption energy is from the clean slab and the free atom, and is negative where the atom binds. A barrier for hopping is the highest saddle on the lowest route that was found from the adatom's lowest site to a copy of it, less that site's energy. A structure counts as rearranged, and not as a site, if an atom of the slab has left its place, or if the adatom lies over 2 Å below where it would touch the slab from above (by covalent radii). In an exchange the adatom takes a surface atom's place, and that atom becomes the adatom. Its barrier also counts from the lowest site.", "energies_eV": {"barrier for hopping, in the easiest direction": {"r²SCAN+rVV10": 0.91, "PBEsol": 0.88, "RPBE": 0.813}, "barrier for exchange with a surface atom": {"r²SCAN+rVV10": 0.853, "PBEsol": 0.818, "RPBE": 0.758}, "adsorption energy": {"r²SCAN+rVV10": -4.439, "PBEsol": -5.543, "RPBE": -4.319}, "energy after an exchange, from the adatom's lowest site": {"r²SCAN+rVV10": -1.0}}, "agreement_between_methods": ["The barrier for hopping spans 0.097 eV among these 3 methods, or 11% of their mean size.", "The adsorption energy spans 1.224 eV among these 3 methods, or 26% of their mean size.", "Of the easiest hop and exchange, exchange is lower in r²SCAN+rVV10, PBEsol and RPBE.", "They agree on the sign of each energy that more than one of them gives."], "rates_per_second": {"about": "At 25, 100, 250 and 400 °C, for crossing one copy of that saddle from the site that its barrier counts from, by transition-state theory with no tunnelling or recrossing. Every method takes r²SCAN+rVV10's prefactors, which treat the adatom alone, on a held slab, as a quantum harmonic oscillator. The prefactors haven't been checked against measurements, and an error of 0.1 eV in a barrier changes a rate 49-fold at 25 °C and 5.6-fold at 400 °C.", "hopping, in the easiest direction": {"prefactor": "3.8e12, 3.8e12, 3.8e12, 3.8e12 (from vibrations of 3.2, 5.0 and 5.9 THz at the site, and 3.6 and 7.0 THz across the saddle)", "r²SCAN+rVV10": "1.6e-3, 2.0e0, 6.5e3, 5.8e5", "PBEsol": "5.1e-3, 5.0e0, 1.3e4, 9.8e5", "RPBE": "6.9e-2, 4.0e1, 5.6e4, 3.1e6", "fastest_over_slowest": "44, 20, 8.6, 5.3"}, "exchange with a surface atom": {"prefactor": "3.8e12, 3.8e12, 3.8e12, 3.8e12 (assumed to be that for hopping in the easiest direction, so these rates may be tenfold off or more)", "r²SCAN+rVV10": "1.5e-2, 1.2e1, 2.3e4, 1.6e6", "PBEsol": "5.7e-2, 3.4e1, 5.0e4, 2.9e6", "RPBE": "5.9e-1, 2.2e2, 1.9e5, 8.0e6", "fastest_over_slowest": "40, 19, 8.2, 5.1"}}, "routes_in_r²SCAN+rVV10": {"barrier for hopping, in the easiest direction": "Routes of this height span the whole plane. On the corrected potential one of them has 2 moves, of 3.0 and 2.4 Å, and advances by (-5.4, 0.0) Å.", "barrier for exchange with a surface atom": "On the corrected potential the Si atom that is pushed out ends 3.1 Å from where the adatom was."}, "sites_and_saddles_in_r²SCAN+rVV10": {"lowest site": {"place": "a long bridge (the lattice's own site)", "nearest_neighbours_A": "1 Si at 2.40, 1 Mo at 2.41, 2 Mo at 2.56", "height_over_the_clean_slab's_outermost_atom_A": 1.42, "most_displaced_atom_of_the_slab": "Si, by 0.35 Å", "adatom's_Bader_charge_e": -0.18, "adatom's_Hirshfeld_moment_muB": 0.0, "change_in_the_work_function_eV": -0.31, "atoms_around_the_adatom_A": "Mo 0.00 0.00 0.00; Si -1.08 -1.53 -1.49; Mo 1.11 1.57 -1.44; Mo -1.71 1.30 -1.39; Mo 1.79 -1.18 -1.39; Mo 0.03 0.04 -3.55; Mo -3.70 -1.26 -1.47; Mo 0.05 -3.91 -1.47"}, "saddle of the hop": {"energy_over_the_lowest_site_eV": 0.91, "place": "a short bridge", "nearest_neighbours_A": "1 Mo at 2.31, 1 Mo at 2.32", "height_over_the_clean_slab's_outermost_atom_A": 1.79, "most_displaced_atom_of_the_slab": "Mo, by 0.18 Å", "adatom's_Bader_charge_e": 0.01, "adatom's_Hirshfeld_moment_muB": 0.0, "change_in_the_work_function_eV": -0.35, "adatom's_rough_share_of_the_motion_along_the_path": 0.93, "atoms_around_the_adatom_A": "Mo 0.00 0.00 0.00; Mo 0.48 -1.43 -1.75; Mo -0.38 1.35 -1.85; Mo 2.26 1.10 -1.74; Si -2.22 -1.42 -1.77; Mo -3.09 1.15 -1.79; Si 3.24 -1.44 -1.78; Mo -1.30 -0.12 -3.96; Mo 1.45 -0.12 -3.92"}, "saddle of the exchange": {"energy_over_the_lowest_site_eV": 0.853, "nearest_neighbours_A": "1 Si at 2.40, 1 Mo at 2.46, 2 Mo at 2.50", "height_over_the_clean_slab's_outermost_atom_A": 0.92, "most_displaced_atom_of_the_slab": "Si, by 1.45 Å, with its neighbours 1 Mo at 2.40, 1 Mo at 2.41, 1 Mo at 2.48, 1 Mo at 2.49 Å", "adatom's_Bader_charge_e": -0.12, "adatom's_Hirshfeld_moment_muB": 0.43, "cell's_moment_muB": 0.54, "change_in_the_work_function_eV": 0.01, "adatom's_rough_share_of_the_motion_along_the_path": 0.55, "atoms_around_the_adatom_A": "Mo 0.00 0.00 0.00; Si 1.38 1.96 -0.14; Mo -1.31 -1.85 -0.96; Mo -2.12 0.91 -0.95; Mo 1.57 -1.70 -0.95; Mo -0.23 -0.32 -3.00; Mo -0.28 3.62 -0.94; Mo 3.51 0.94 -0.93; Mo -1.08 2.23 -3.06; Mo 2.46 -0.27 -3.06; Mo 1.60 2.25 -3.03"}, "end of the exchange": {"energy_over_the_lowest_site_eV": -1.0, "nearest_neighbours_A": "1 Si at 2.40, 1 Mo at 2.62, 1 Mo at 2.70, 2 Mo at 2.72, 2 Mo at 2.78, 2 Mo at 3.06, 1 Mo at 3.11", "height_over_the_clean_slab's_outermost_atom_A": -0.02, "most_displaced_atom_of_the_slab": "Si, by 2.33 Å, with its neighbours 1 Mo at 2.40, 1 Mo at 2.43, 2 Mo at 2.78 Å", "place": "in the place of the atom that it pushed out", "adatom's_Bader_charge_e": -0.03, "adatom's_Hirshfeld_moment_muB": 0.0, "change_in_the_work_function_eV": 0.14, "atoms_around_the_adatom_A": "Mo 0.00 0.00 0.00; Si 0.96 1.36 1.72; Mo -0.87 -1.22 -2.15; Mo 0.96 1.35 -2.13; Mo -2.71 0.07 -0.03; Mo 0.97 -2.54 -0.03; Mo -0.83 2.66 0.05; Mo 2.78 0.10 0.05; Mo 1.84 -1.20 -2.14; Mo -1.75 1.33 -2.14; Mo -1.79 -2.54 -0.06; Mo 1.96 2.77 0.00"}, "other site 1": {"energy_over_the_lowest_site_eV": 0.176, "place": "0.3 Å from a long bridge (the lattice's own site)", "nearest_neighbours_A": "2 Mo at 2.35", "height_over_the_clean_slab's_outermost_atom_A": 1.7, "most_displaced_atom_of_the_slab": "Si, by 0.11 Å", "adatom's_Bader_charge_e": -0.06, "adatom's_Hirshfeld_moment_muB": 0.0, "change_in_the_work_function_eV": -0.41, "atoms_around_the_adatom_A": "Mo 0.00 0.00 0.00; Mo 0.63 1.50 -1.70; Mo -1.21 -1.10 -1.70; Si 1.60 -1.13 -1.63; Mo -2.11 1.49 -1.69; Mo -0.24 0.17 -3.87; Mo 3.37 1.48 -1.76; Mo -0.28 -3.67 -1.76"}}, "clean_surface": {"work_function_eV": {"r²SCAN+rVV10": 4.55, "PBEsol": 4.55, "RPBE": 4.28}, "top_layer's_d_band_centre_from_the_Fermi_level_eV": {"r²SCAN+rVV10": {"Mo": -0.2}}}, "free_atom": {"moment_muB": {"r²SCAN+rVV10": 6.0, "PBEsol": 6.0, "RPBE": 6.0}}, "run_times": ["r²SCAN+rVV10 relaxation of a bulk metal in the DFT code (1 atoms): 9 s on 8 vCPUs (AMD EPYC).", "r²SCAN+rVV10 relaxation of a clean slab (64 atoms): 413 s on 16 vCPUs (AMD EPYC).", "search for sites and paths on the learned potential PET-MAD-S v1.6.0 (65 atoms): 702 s on 8 vCPUs (AMD EPYC).", "r²SCAN+rVV10 single points that steer the search in the DFT code, 6 runs (65 atoms): 102 to 337 s each on 16 vCPUs (AMD EPYC).", "search for sites and paths on the learned potential PET-OMAD-S v1.0.0, corrected to the DFT points so far, 3 runs (65 atoms): 203 to 576 s each on 8 vCPUs (AMD EPYC, Intel Xeon).", "r²SCAN+rVV10 points that settle a minimum, and its search for lower states, in the DFT code, 3 runs (65 atoms): 373 to 470 s each on 16 vCPUs (AMD EPYC).", "r²SCAN+rVV10 points that settle a saddle, and its search for lower states, in the DFT code, 2 runs (65 atoms): 555 to 623 s each on 16 vCPUs (AMD EPYC).", "r²SCAN+rVV10 single point of a clean slab, with the search for lower states, in the DFT code (64 atoms): 351 s on 16 vCPUs (AMD EPYC).", "r²SCAN+rVV10 states of a free atom in the DFT code (1 atoms): 25 s on 8 vCPUs (AMD EPYC).", "r²SCAN+rVV10 single points for the adatom's vibrations in the DFT code, 2 runs (65 atoms): 159 to 201 s each on 16 vCPUs (AMD EPYC).", "PBEsol relaxation of a bulk metal in the DFT code (1 atoms): 7 s on 8 vCPUs (AMD EPYC).", "PBEsol relaxation of a clean slab, 2 runs (64 atoms): 28 to 189 s each on 16 vCPUs (AMD EPYC).", "PBEsol single point of a clean slab, with the search for lower states, in the DFT code (64 atoms): 167 s on 16 vCPUs (AMD EPYC).", "PBEsol states of a free atom in the DFT code (1 atoms): 10 s on 8 vCPUs (AMD EPYC).", "PBEsol points that settle a minimum, and its search for lower states, in the DFT code, 2 runs (65 atoms): 216 to 219 s each on 16 vCPUs (AMD EPYC).", "PBEsol points that settle a saddle, and its search for lower states, in the DFT code, 2 runs (65 atoms): 188 to 212 s each on 16 vCPUs (AMD EPYC).", "RPBE relaxation of a bulk metal in the DFT code (1 atoms): 7 s on 8 vCPUs (AMD EPYC).", "RPBE relaxation of a clean slab, 2 runs (64 atoms): 25 to 212 s each on 16 vCPUs (AMD EPYC).", "RPBE single point of a clean slab, with the search for lower states, in the DFT code (64 atoms): 278 s on 16 vCPUs (AMD EPYC).", "RPBE states of a free atom in the DFT code (1 atoms): 9 s on 8 vCPUs (AMD EPYC).", "RPBE points that settle a minimum, and its search for lower states, in the DFT code, 2 runs (65 atoms): 192 to 257 s each on 16 vCPUs (AMD EPYC).", "RPBE points that settle a saddle, and its search for lower states, in the DFT code, 2 runs (65 atoms): 257 to 388 s each on 16 vCPUs (AMD EPYC)."]}